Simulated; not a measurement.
{"formula": "SiO2", "space_group": "Cm", "property": "dielectric response", "method": {"name": "r²SCAN perturbation theory, at 0 K", "program": "dft", "known_error": "In our tests against measurements, in r²SCAN, electronic permittivities of main-group and closed-shell compounds were typically 4% too high (65 crystals), and static ones under 20 were 4% off (85, mostly measured at room temperature)."}, "notes": ["The indices and the reflectance, at normal incidence, hold well below the gap and above the vibrations, and the polarisability is by Clausius and Mossotti's relation. A single permittivity is a mean over directions, and the single index and the reflectance follow from the mean electronic permittivity. The principal indices are listed lowest first, and the birefringence is their spread.", "Tensors have x along a and y in the plane of a and b, and a Born tensor is that of the atom at its site's listed position, with a row for each direction of the field. An element's sites are numbered in the structure's order.", "The listed frequencies are harmonic, at Γ and transverse, with each degenerate set given once. Stability away from Γ wasn't calculated.", "The static permittivity is for a cell that keeps its shape, so it leaves out any part from a piezoelectric strain.", "The remaining notes are on the crystal's structure and ground state.", "A real form can lie above another if it is made at high pressure or temperature. DFT can also misrank two forms, as r²SCAN puts rutile above anatase, and hcp Co above bcc.", "The gap in r²SCAN is typically 20 to 30% too narrow, by our tests."], "caution": "Some of these results are doubtful; see the notes after them.", "values": {"static_permittivity": 3.12, "electronic_permittivity": 1.87, "ionic_permittivity": 1.25, "refractive_index": 1.37, "principal_refractive_indices": [1.357, 1.371, 1.376], "birefringence": 0.02, "reflectance_below_the_gap": 0.024, "electronic_polarisability_Å3_per_formula_unit": 3.03, "static_permittivity_tensor": [[2.98, 0, 0.04], [0, 3.15, 0], [0.04, 0, 3.22]], "electronic_permittivity_tensor": [[1.84, 0, 0], [0, 1.88, 0], [0, 0, 1.89]], "born_charges_e": [{"site": "Si1", "mean": 3.12, "tensor": [[2.82, 0.28, -0.15], [0.25, 3.31, -0.41], [-0.23, -0.27, 3.22]]}, {"site": "Si2", "mean": 3.42, "tensor": [[3.6, 0.71, 0.05], [0.33, 3.14, 0.19], [0.04, -0.02, 3.51]]}, {"site": "Si3", "mean": 3.14, "tensor": [[2.88, 0.32, 0.11], [0.3, 3.34, 0.42], [0.26, 0.31, 3.19]]}, {"site": "Si4", "mean": 3.14, "tensor": [[2.89, 0.32, 0.12], [0.31, 3.34, 0.43], [0.27, 0.3, 3.19]]}, {"site": "Si5", "mean": 3.42, "tensor": [[3.6, 0.7, 0.13], [0.34, 3.14, 0.2], [-0.07, -0.02, 3.52]]}, {"site": "Si6", "mean": 3.12, "tensor": [[2.83, 0.3, -0.16], [0.24, 3.31, -0.43], [-0.24, -0.27, 3.22]]}, {"site": "O1", "mean": -1.56, "tensor": [[-0.94, 0, 0.08], [0, -2.71, 0], [0.08, 0, -1.03]]}, {"site": "O2", "mean": -1.57, "tensor": [[-0.98, 0, -0.06], [0, -2.72, 0], [-0.07, 0, -1.0]]}, {"site": "O3", "mean": -1.57, "tensor": [[-0.97, 0, -0.06], [0, -2.75, 0], [-0.07, 0, -1.0]]}, {"site": "O4", "mean": -1.56, "tensor": [[-0.95, 0, 0.08], [0, -2.7, 0], [0.08, 0, -1.03]]}, {"site": "O5", "mean": -1.65, "tensor": [[-1.25, -0.66, 0.45], [-0.53, -2.02, 0.82], [0.4, 0.88, -1.67]]}, {"site": "O6", "mean": -1.56, "tensor": [[-0.94, -0.14, -0.06], [-0.1, -1.09, 0.01], [-0.09, 0.01, -2.66]]}, {"site": "O7", "mean": -1.66, "tensor": [[-1.33, -0.7, -0.53], [-0.6, -1.92, -0.93], [-0.46, -0.88, -1.74]]}, {"site": "O8", "mean": -1.72, "tensor": [[-2.44, -0.08, 0.91], [-0.05, -0.95, -0.15], [1.0, -0.15, -1.76]]}, {"site": "O9", "mean": -1.66, "tensor": [[-1.3, -0.69, -0.51], [-0.57, -1.93, -0.93], [-0.42, -0.88, -1.73]]}, {"site": "O10", "mean": -1.56, "tensor": [[-0.94, -0.14, -0.06], [-0.1, -1.1, 0], [-0.08, 0, -2.64]]}, {"site": "O11", "mean": -1.66, "tensor": [[-1.27, -0.69, 0.46], [-0.56, -2.02, 0.83], [0.43, 0.88, -1.69]]}, {"site": "O12", "mean": -1.53, "tensor": [[-2.42, -0.01, 0.09], [-0.02, -1.06, -0.16], [0.08, -0.15, -1.11]]}, {"site": "O13", "mean": -1.7, "tensor": [[-2.39, 0.01, -0.94], [0, -0.98, 0], [-0.97, 0, -1.72]]}, {"site": "O14", "mean": -1.53, "tensor": [[-2.43, 0.01, 0.08], [0.02, -1.06, 0.15], [0.07, 0.15, -1.1]]}], "infrared_active_frequencies_cm-1": [23, 29, 55, 56, 59, 71, 90, 113, 118, 125, 139, 165, 172, 173, 175, 207, 210, 211, 219, 233, 235, 235, 247, 257, 261, 276, 290, 298, 300, 303, 304, 322, 335, 336, 339, 343, 355, 359, 370, 373, 377, 392, 393, 402, 405, 410, 420, 422, 428, 428, 430, 432, 432, 439, 460, 464, 466, 489, 557, 561, 570, 576, 580, 595, 642, 672, 697, 731, 760, 778, 783, 791, 791, 792, 794, 797, 804, 806, 812, 815, 823, 1071, 1074, 1076, 1078, 1080, 1092, 1093, 1094, 1097, 1100, 1106, 1113, 1136, 1154, 1186, 1191, 1194, 1196, 1208, 1211, 1233, 1237, 1243, 1259], "permittivity_that_each_adds": [0.01, 0.0, 0.0, 0.0, 0.0, 0.0, 0.0, 0.0, 0.0, 0.0, 0.0, 0.0, 0.0, 0.0, 0.0, 0.0, 0.0, 0.0, 0.0, 0.0, 0.0, 0.0, 0.0, 0.0, 0.0, 0.04, 0.0, 0.0, 0.0, 0.0, 0.0, 0.0, 0.0, 0.0, 0.0, 0.0, 0.01, 0.06, 0.0, 0.0, 0.03, 0.0, 0.0, 0.02, 0.0, 0.01, 0.09, 0.08, 0.0, 0.02, 0.0, 0.02, 0.16, 0.02, 0.02, 0.06, 0.0, 0.0, 0.0, 0.04, 0.0, 0.0, 0.01, 0.07, 0.0, 0.0, 0.0, 0.01, 0.0, 0.0, 0.0, 0.0, 0.0, 0.0, 0.0, 0.0, 0.0, 0.0, 0.0, 0.01, 0.0, 0.0, 0.0, 0.0, 0.0, 0.0, 0.1, 0.14, 0.0, 0.05, 0.11, 0.0, 0.0, 0.03, 0.0, 0.0, 0.0, 0.0, 0.0, 0.0, 0.0, 0.0, 0.0, 0.0, 0.0], "other_optical_frequencies_cm-1": [], "highest_polar_longitudinal_frequency_cm-1": 1259}, "measured": ["Measured on SiO2 (phase not stated): electronic permittivity 2.3 (from n squared).", "Measured on SiO2 (amorphous): electronic permittivity 2.15 (high-frequency dielectric constant).", "Measured on SiO2 (amorphous): electronic permittivity 2.25.", "Measured on SiO2 (rutile (stishovite), P42/mnm): highest zone-centre phonon 967 cm⁻¹ (Raman scattering).", "Measured on SiO2 (P42/mnm): highest zone-centre phonon 966.2 cm⁻¹ (Raman).", "Measured on SiO2 (amorphous, vitreous silica): refractive index 1.45.", "Measured on SiO2 (quartz, P3121): refractive index 1.553 (at 589.3 nm, 293 K).", "Measured on SiO2 (quartz, P3121): refractive index 1.54 (rounded).", "Measured on SiO2 (quartz (amethyst), P3121): size of the birefringence 0.009 (single crystal).", "Measured on SiO2 (quartz, P3121): size of the birefringence 0.009 (amethyst quartz).", "Measured on SiO2 (amorphous, fused quartz): static permittivity 3.78 (at 1 kHz).", "Measured on SiO2 (phase not stated): static permittivity 3.9.", "Measured on SiO2 (amorphous, quartz glass): static permittivity 3.8."], "structure": {"cell": {"a": 10.437, "b": 15.082, "c": 8.926, "beta": 105.6}, "sites": [["Si", "4b", 0, 0.1022, 0], ["Si", "4b", 0.0474, 0.2563, 0.7947], ["Si", "4b", 0.0985, 0.102, 0.3596], ["Si", "4b", 0.2077, 0.3975, 0.0193], ["Si", "4b", 0.2513, 0.2448, 0.5845], ["Si", "4b", 0.3054, 0.398, 0.3781], ["O", "2a", 0.0327, 0, 0.9714], ["O", "2a", 0.1469, 0, 0.3822], ["O", "2a", 0.6618, 0, -0.0016], ["O", "2a", 0.7705, 0, 0.4044], ["O", "4b", 0.0576, 0.1632, 0.8862], ["O", "4b", 0.069, 0.1291, 0.1785], ["O", "4b", 0.091, 0.3364, 0.9174], ["O", "4b", 0.1439, 0.2516, 0.6827], ["O", "4b", 0.2134, 0.1645, 0.4612], ["O", "4b", 0.237, 0.3696, 0.2001], ["O", "4b", 0.2494, 0.3373, 0.4934], ["O", "4b", 0.3407, 0.3839, 0.9617], ["O", "4b", 0.3968, 0.2254, 0.6964], ["O", "4b", 0.4649, 0.3856, 0.4165]], "relaxed_in": "r²SCAN", "starting_structure": "a measured one from the Crystallography Open Database"}, "ground_state": {"method": "r²SCAN", "program": "dft", "energy_above_hull_meV_per_atom": 21, "magnetic_order": "none"}, "notes_on_the_results": {"notes": ["Of the 1.25 that the ions add to the mean permittivity, 0.16 comes from the vibration at 432 cm⁻¹ (kinetic energy 74% O and 26% Si), 0.14 from that at 1093 cm⁻¹ (75% O and 25% Si) and 0.11 from that at 1100 cm⁻¹ (76% O and 24% Si). The polar vibrations' mean frequency, weighted by what each adds and taken over inverse squares, is 527 cm⁻¹. That leaves out those under 298 cm⁻¹, which together add only 0.06.", "The lowest optical vibration's kinetic energy is 83% O and 17% Si, and the highest one's 79% O and 21% Si.", "The lowest vibration at Γ, at 23 cm⁻¹, is too near zero to tell whether the crystal would distort.", "The remaining notes are on the crystal's structure and ground state.", "The crystal's relaxation moved far from the starting structure.", "The crystal lies 21 meV per atom above another structure of this formula, a measured one (COD 9005017) in space group P3_221."]}, "run_times": {"this_property": ["r²SCAN DFPT Γ-point phonons, permittivity and Born charges with their ground state (36 atoms, 18 k-points, further k-points of its own for the field's response): 8 s on one H100 GPU."]}}